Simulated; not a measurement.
{"formula": "Cs2PdCl4", "space_group": "P4/mmm", "property": "Bader charges", "method": {"name": "r²SCAN+rVV10, with Bader's analysis of the density", "program": "our DFT code", "known_error": "In our tests on over 100 crystals, our DFT code's and VASP's mean charges of an element differed by 0.01 e in the median, and by about 0.3 e at most, in perchlorates, where our DFT code's match a calculation with all the electrons."}, "notes": ["A Bader charge is not an oxidation state: in a salt it's usually smaller, and in an alloy it also counts how the atoms share the space.", "Our own script averages the atoms' charges, and gives any maximum of the density on a bond between two like atoms of a non-metal or metalloid to those atoms.", "The remaining notes are on the crystal's structure and ground state.", "In our tests on compounds of Rh, Ir, Pd, Pt or Au with oxygen or a halogen, the gap in r²SCAN+rVV10 was typically 30 to 50% narrower than HSE06's, which may itself be too wide."], "values": {"mean_charges_e": {"Cs": 0.87, "Pd": 0.64, "Cl": -0.59}, "mean_basin_volumes_Å3": {"Cs": 37.1, "Pd": 23.7, "Cl": 32.0}}, "structure": {"cell": {"a": 7.395, "c": 4.604}, "sites": [["Cs", "2e", 0, 0.5, 0.5], ["Pd", "1a", 0, 0, 0], ["Cl", "4j", 0.2218, 0.2218, 0]], "relaxed_in": "r²SCAN+rVV10", "starting_structure": "a measured one from the Crystallography Open Database"}, "ground_state": {"method": "r²SCAN+rVV10", "program": "our DFT code", "energy_above_hull_meV_per_atom": 8, "magnetic_order": "none"}, "notes_on_the_results": {"notes": ["The basins leave out 10% of the cell, where the density is under 0.001 electrons per bohr³.", "The remaining notes are on the crystal's structure and ground state.", "The crystal's relaxation began in space group Cmcm with 14 atoms in the primitive cell, and ended within 0.03 Å of the higher symmetry of space group P4/mmm."]}, "run_times": {"this_property": ["Our DFT code, r²SCAN+rVV10 single point with Bader charges (7 atoms, 144 k-points): 15 s on 4 vCPUs (AMD EPYC)."]}}